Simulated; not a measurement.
{"formula": "Ag2CdGeS4", "space_group": "Pmn2_1", "property": "point defect", "of": {"defect": "Li on Cd's site"}, "method": {"name": "r²SCAN supercell at one k-point, searched from several starting structures in PBEsol, corrected for its size, and set against HSE06's band edges", "program": "VASP 6.6.1, with our DFT code for the band edges and the permittivity, and pydefect 0.10.1 for the correction", "known_error": "Twenty-four acceptors' levels were 0.26 eV from measured ones on average, and mostly too deep; formation energies were 0.5 eV off for Schottky and Frenkel pairs, nearly all in halides, and a like calculation of neutral oxygen vacancies was 0.8 eV off."}, "notes": ["Charges from +1 to −1 were calculated, in a supercell of 48 atoms whose images lie 9.7 Å apart. There, at one mean-value k-point, away from Γ, VASP relaxed six defect structures with PBEsol, and then, with r²SCAN, the best at each charge that the defect held. A relaxation stops, often at its first step in the second functional, once it is predicted to gain under 4 meV more in the first or 8 meV in the second, and that gain is counted. One that runs out of steps may have up to 50 meV left. The size correction (after Kumagai and Oba) uses a static permittivity of 8.6 to 9.6 by axis.", "Only the nearest neighbours are listed, so longer bonds may be left out.", "The remaining notes are on the crystal's structure and ground state.", "r²SCAN puts Cu's and Ag's filled d levels too high, so such a compound's gap is typically 0.6 to 1.1 eV too narrow, and can close."], "caution": "Some of these results are doubtful; see the notes after them.", "structure": {"cell": {"a": 7.79, "b": 7.096, "c": 6.656}, "sites": [["Ag", "4b", 0.242, 0.1725, 0], ["Cd", "2a", 0, 0.3583, 0.4812], ["Ge", "2a", 0, 0.6734, 0.9847], ["S", "2a", 0, 0.3809, 0.8657], ["S", "2a", 0, 0.68, 0.319], ["S", "4b", 0.2317, 0.8308, 0.8778]], "relaxed_in": "r²SCAN", "starting_structure": "a calculated one from the Materials Project"}, "values": {"host_band_gap_eV": 1.76, "stable_charges": [0, -1], "transition_levels": [{"charges": "0/-1", "above_valence_band_eV": 0.11, "below_conduction_band_eV": 1.65, "kind": "shallow acceptor"}], "formation_energy_with_fermi_level_at_valence_band_top_eV": {"0": 0.76, "-1": 0.87}, "formation_energy_with_fermi_level_in_mid_gap_eV": -0.01, "growth_for_these_energies": {"favours_the_defect": "most", "chemical_potentials_from_elements_at_0_K_eV": {"Li": -2.52, "Cd": -1.78}, "in_equilibrium_with": ["elemental S", "solid Ag₁₀Ge₃S₁₁ (structure by analogy)", "solid Ag₂GeS₃ from the Materials Project", "solid Li₂CdGeS₄ from the Materials Project"]}}, "ground_state": {"method": "r²SCAN", "program": "our DFT code", "energy_above_hull_meV_per_atom": 0, "magnetic_order": "none"}, "notes_on_the_results": {"notes": ["Aligned by the mean electrostatic potential, HSE06's valence-band top lies 0.47 eV below r²SCAN's, and its conduction-band bottom 0.22 eV above r²SCAN's, whose gap is 1.07 eV with the supercell's settings. Unless it is said below, a deep level stays put while those edges move, so its depth changes by that edge's shift.", "The level (0/−1) is shallow: no deeper state of its hole was found by a search that began in PBEsol, and a hydrogen-like model with a calculated band mass of 0.68 free-electron masses binds it by roughly 0.11 eV.", "At a charge of −1, it has 4 S at 2.44 to 2.53 Å, where Cd had 4 S at 2.52 to 2.58 Å.", "With the Fermi level at the valence-band top, the formation energy is 1.22 eV at a charge of +1. By these runs that charge is never stable, and in a larger cell the defect may not keep it.", "With the Fermi level less than 0.89 eV below the conduction-band bottom its energy is below zero, so it would form until it had pushed the Fermi level back.", "Another form of this crystal is 3 meV per atom lower, so this one may be unstable to a distortion that this supercell can't hold."]}, "run_times": {"this_property": ["Our DFT code, r²SCAN single point (16 atoms, 36 k-points): 12 s on 4 vCPUs (AMD EPYC).", "Our DFT code, HSE06 single point (16 atoms, 54 k-points): 1.9 min on 16 vCPUs (AMD EPYC).", "Our DFT code, r²SCAN single point with band energies (16 atoms, 54 k-points, bands at 4 k-points): 22 s on 4 vCPUs (AMD EPYC).", "Our DFT code, r²SCAN DFPT Γ-point phonons, permittivity and Born charges with their ground state (16 atoms, 72 k-points, 294-point k-mesh for the density and further k-points of its own for the field's response): 6.5 min on 16 vCPUs (Intel Xeon).", "pydefect, finite-size charge corrections, 6 runs: 2 to 3 s each on 4 vCPUs, summing to 13 s.", "Its runs, timed or not, include those on the perfect crystal, and any on an element, but not those behind its hull of competing phases."]}}